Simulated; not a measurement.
{"formula": "C2H8N8O6", "space_group": "P-1", "property": "refractive index and optical absorption", "method": {"name": "r²SCAN+rVV10 by independent particles, moved to HSE06's gap, without excitons, local fields, phonons or spin–orbit coupling", "program": "dft", "known_error": "In our tests on three crystals of molecules or rare-gas atoms the refractive index was 6 to 9% too high, partly because their relaxed cells are denser than the measured ones."}, "notes": ["Local fields, which are strong in a molecule or a molecular ion, would lower the index most along its bonds, and can halve the birefringence, though they hardly changed a carbonate's.", "The onsets rest on HSE06's gap, which is too narrow in such crystals, and leave out excitons, which lower a real edge and so take back much of that error, or reverse it. In our two tests, that gap lay 0.3 and 0.4 eV above the measured edge of absorption.", "Coordinates of k are in the reciprocal axes of the conventional cell."], "caution": "The crystal's structure or ground state is in some doubt; see the notes after the results.", "structure": {"cell": {"a": 3.881, "b": 7.33, "c": 14.834, "alpha": 95.66, "beta": 91.93, "gamma": 100.64}, "sites": [["C", "2i", 0.0374, 0.2184, 0.2598], ["C", "2i", 0.157, 0.307, 0.1831], ["H", "2i", 0.2353, 0.8276, 0.2229], ["H", "2i", 0.2987, 0.4227, 0.6201], ["H", "2i", 0.3421, 0.1371, 0.5283], ["H", "2i", 0.3327, 0.2751, 0.4407], ["H", "2i", 0.3422, 0.673, 0.4744], ["H", "2i", 0.3732, 0.7801, 0.043], ["H", "2i", 0.3581, 0.1134, 0.868], ["H", "2i", 0.5076, 0.6513, 0.123], ["O", "2i", 0.1421, 0.7996, 0.158], ["O", "2i", 0.1964, 0.3667, 0.0365], ["O", "2i", 0.1786, 0.3788, 0.5572], ["O", "2i", 0.1976, 0.9317, 0.5908], ["O", "2i", 0.2155, 0.8572, 0.9309], ["O", "2i", 0.4075, 0.8696, 0.3248], ["N", "2i", 0.0421, 0.2703, 0.0921], ["N", "2i", 0.2298, 0.9317, 0.7441], ["N", "2i", 0.2392, 0.3156, 0.3305], ["N", "2i", 0.3336, 0.995, 0.6683], ["N", "2i", 0.396, 0.2718, 0.5104], ["N", "2i", 0.4184, 0.4523, 0.2098], ["N", "2i", 0.4397, 0.7768, 0.1106], ["N", "2i", 0.4609, 0.4541, 0.2973]], "relaxed_in": "r²SCAN+rVV10", "starting_structure": "a measured one from the Crystallography Open Database"}, "values": {"refractive_index_at_long_wavelengths": 1.87, "electronic_permittivity": 3.5, "refractive_index_at_589_nm": 2.02, "refractive_index_at_589_nm_by_polarisation": {"at 40° from a": 1.51, "at 54° from a": 2.02, "at 26° from c": 2.43}, "birefringence_at_long_wavelengths": 0.628, "birefringence_at_589_nm": 0.919, "abbe_number": null, "onset_of_direct_absorption_at_1_per_μm_eV": 2.64, "onset_above_band_gap_eV": 0.01, "onset_of_direct_absorption_at_10_per_μm_eV": 2.81, "direct_absorption_at_589_nm_per_μm": 0, "efficiency_of_an_ideal_solar_cell_0.5_μm_thick_by_direct_absorption_percent": 9.9}, "ground_state": {"method": "r²SCAN+rVV10", "program": "dft", "energy_above_hull_meV_per_atom": 555, "magnetic_order": "none"}, "notes_on_the_results": {"notes": ["Every transition is moved up by 0.71 eV, which makes the least direct gap 2.64 eV, as in HSE06. That is also its band gap, to within 0.02 eV.", "The transition across r²SCAN+rVV10's least direct gap, at the zone-boundary point k = (0.5, 0, −0.5), is weak: its Kane energy 2|p|²/m is 0.66 eV, as a mean over polarisations. The first transition at that point whose mean Kane energy is 1 eV or more lies 1.37 eV higher.", "Some polarisation reaches 1 per μm at 2.64 eV, and at 4.16 eV all of them do, a spread of 1.53 eV. The first polarisation lies at 22° from c and the last at 44° from b, 76° apart.", "Up to 10 eV, the mean ε₂, smoothed by 0.1 eV, has 6 peaks, of which the lowest in energy and the most prominent are 2.9 at 3.1 eV, 3.5 at 4.7 eV, 1.6 at 6.4 eV and 1.4 at 7.3 eV.", "The mean index rises by 0.2721 from 656 to 486 nm, for an Abbe number of 3.8, which doesn't count, since the crystal absorbs at or near those wavelengths.", "Sunlight (AM1.5G) offers 4.7 mA/cm² above the band gap of 2.63 eV, of which a film 500 nm thick on a mirror, with no reflection at its front, absorbs 4.6. With only the radiative loss of a perfect absorber with that gap, a film's efficiency would be 9.9%.", "The remaining notes are on the crystal's structure and ground state.", "In our tests on crystals of molecules, so narrow a gap in r²SCAN+rVV10 was typically 25 to 40% narrower than HSE06's, which may itself be too narrow."]}, "run_times": {"this_property": ["HSE06 single point with band energies (48 atoms, 24 k-points, bands at 4 k-points): 23 s on 16 vCPUs (AMD EPYC).", "r²SCAN+rVV10 single point with independent-particle optics (48 atoms, 42 k-points, 199 bands, k·p interpolation between the k-points): 24 s on 16 vCPUs (AMD EPYC).", "r²SCAN+rVV10 single point with independent-particle optics (48 atoms, 42 k-points, 1 k-point for the optics, 61 empty bands): 18 s on 16 vCPUs (AMD EPYC).", "Together these used 17 vCPU-minutes."]}}